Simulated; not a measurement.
{"material": "amorphous Al₈₄Hf₁₆ oxide", "nominal_atomic_percent": {"Al": 32.56, "Hf": 6.2, "O": 61.24}, "how_its_cells_were_made": "The learned potential PET-MAD-S 1.6 cooled 6 melts of about 98 atoms (starting temperature 3100 to 3500 K) at 68 to 77 K/ps, with its pressure corrected to DFT's, to 45% of their starting temperature, and then to 300 K in a few ps. VASP, in r²SCAN+rVV10 without spin, then relaxed each glass's atoms and volume at 0 K. Springs kept the hot anions from pairing. So fast a quench leaves more disorder than a real glass has, and the composition may really crystallise or unmix.", "cells": 6, "density": {"method": "The volume that VASP's r²SCAN+rVV10 gave after the learned potential's quench.", "known_error": "It was 4% from the measured density (root mean square) in 45 oxide glasses and dense films.", "g_per_cm3": 4.44}, "thermal_conductivity": {"method": "Calculated by the harmonic theory of Allen and Feldman, in r²SCAN+rVV10 without spin, by our plane-wave PAW DFT code. That relaxed each cell's atoms again at its volume, to 0.003 eV/Å, and found its force constants by perturbation theory, at 500 eV and Γ. They were interpolated to 4×4×4 wavevectors, with the long-ranged forces of the Born charges. A mode's diffusivity sums its couplings to the others by the heat flux, and we gave that sum's delta function a Gaussian's standard deviation of 1.5 meV, which is four spacings of the lower half of the modes. The modes have Bose–Einstein statistics, and the structure is frozen at every temperature. Anharmonicity, the long free paths of sound waves, any electrons' heat and a film's interfaces are left out.", "known_error": "It usually reads low, and it failed its check on films. For about 55 bulk oxide glasses at room temperature, it gave a median 0.8 of the measured value, and 0.65 to 1.1 for eight in ten. About a quarter of those were measured as diffusivities, which we multiplied by our own heat capacities. For 19 oxide and nitride films the median was 0.8 too, but that range was 0.5 to 1.6, and it predicted the changes between one laboratory's films no better than assuming none. In–Zn and In–Ga–Zn oxides read 0.45 to 0.75, and no oxide of Hf or Zr could be checked. Other temperatures are nearly unchecked, and the cold values can be much lower still, as Si₃N₄'s was at 100 K.", "numerical_tests": "In tests on three to fourteen oxide cells each, other k-points, a higher cutoff or HSE06 moved the value at 300 K by under 2%. Twice the atoms moved Al₂O₃'s by 2%, and SiO₂'s by −1 ± 8%. VASP's force constants, with our own sum, agreed within 3% in two cells.", "at_300_k_w_per_m_k": 1.19, "its_standard_error_over_the_cells": 0.02, "by_cell_at_300_k_w_per_m_k": {"1": 1.2, "2": 1.18, "3": 1.26, "4": 1.15, "5": 1.25, "6": 1.12}, "thermal_diffusivity_at_300_k_mm2_per_s": 0.481, "by_temperature_w_per_m_k": {"100 K": 0.441, "150 K": 0.705, "200 K": 0.916, "250 K": 1.07, "300 K": 1.19, "400 K": 1.35, "500 K": 1.43, "600 K": 1.49}}, "minimum_thermal_conductivity": {"method": "Cahill and Pohl's formula, for comparison, with the speeds of sound from Voigt's averages of VASP's r²SCAN+rVV10 elastic constants. For those a learned potential proposed how the ions follow a strain.", "known_error": "For about 75 oxides and nitrides, the value at 300 K was a median 1.0 times the measured one, and 0.7 to 1.6 for eight in ten. Such cells' Young's moduli average about a fifth under the measured ones, so the speeds are probably a tenth low.", "longitudinal_and_transverse_speeds_km_per_s": [6.76, 3.75], "at_300_k_w_per_m_k": 1.3, "at_high_temperature_w_per_m_k": 1.6}, "thermodynamics": {"method": "Our harmonic sums over the same r²SCAN+rVV10 modes of our DFT code, at constant volume.", "known_error": "They weren't checked against measurements. They leave out anharmonicity, expansion, the glass transition and the configurational entropy.", "heat_capacity_j_per_g_k": {"100 K": 0.171, "150 K": 0.293, "200 K": 0.401, "250 K": 0.489, "300 K": 0.558, "400 K": 0.653, "500 K": 0.711, "600 K": 0.746}, "vibrational_entropy_at_300_k_j_per_k_and_mole_of_atoms": 14.3, "zero_point_energy_mev_per_atom": 87.1}, "vibrations": {"method": "Our sums over the same harmonic r²SCAN+rVV10 modes and Allen–Feldman diffusivities of our DFT code, with the cells pooled. A participation ratio is 1 where all atoms share a mode's energy equally.", "known_error": "They weren't checked against measurements. In four cells of various glasses, VASP's wavenumbers agreed within about 5 cm⁻¹ (root mean square). So small a cell describes the lowest band poorly, and overstates a localised mode's participation ratio.", "columns": ["per cent of the modes", "their mean diffusivity in mm²/s", "per cent of the conductivity at 300 K", "their mean participation ratio at Γ", "per cent of the infrared intensity at Γ, by the Born charges of every cell"], "by_wavenumber_per_cm": {"0 to 100": [3.8, 0.82, 9.8, 0.13, 0.4], "100 to 200": [11.4, 0.529, 18.2, 0.33, 2.4], "200 to 300": [14.3, 0.543, 21.7, 0.48, 5.6], "300 to 400": [14.1, 0.526, 18.6, 0.47, 11.8], "400 to 500": [12.8, 0.471, 13.1, 0.45, 12.7], "500 to 600": [11.9, 0.382, 8.4, 0.42, 17.7], "600 to 700": [10.7, 0.309, 5.0, 0.36, 20.9], "700 to 800": [9.8, 0.264, 3.1, 0.29, 16.7], "800 to 900": [7.6, 0.263, 1.9, 0.24, 9.1], "900 to 1000": [3.2, 0.188, 0.4, 0.11, 2.3], "1000 to 1100": [0.2, 0.06, 0.0, 0.02, 0.5]}}, "dielectric_response": {"method": "Perturbation theory in r²SCAN+rVV10 by our DFT code, on a shifted 2×2×2 mesh, with the ions' part from the harmonic modes at Γ. One soft mode can dominate that part in a cell, so these are medians over every cell.", "known_error": "These weren't themselves checked against measurements. In 356 oxide cells both constants were a median 2% above those of a method in VASP, whose static constant erred by about 25% against measured oxides. That one was 1.6 to 1.8 times too high for five of nine films with much La or Zr, and only 0.4 to 0.6 of the four highest measured constants, those of Nb₂O₅, SrTa₂O₆, LaLuO₃ and a bismuth borate.", "electronic_dielectric_constant": 3.05, "static_dielectric_constant": 9.84, "mean_born_charges_e": {"Al": 2.82, "Hf": 4.46, "O": -1.96}}, "run_times": ["r²SCAN+rVV10 relaxation, perturbation theory with a field and Allen–Feldman sums in our DFT code, 6 runs (98 atoms): 379 to 453 s each on 16 vCPUs (AMD EPYC)."]}